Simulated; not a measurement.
{"formula": "TlInCr2O8", "space_group": "C2/m", "property": "electric field gradients and quadrupole couplings", "method": {"name": "r²SCAN", "program": "dft", "known_error": "In our tests on 74 crystals, 83 quadrupole couplings of various elements lay typically 10% from the measured ones, and within 25% four times in five, though small ones can be far off."}, "notes": ["The gradients are for atoms at rest. Vzz is the tensor's principal value of largest size. A coupling is the size of eQVzz/h, for the isotope's tabulated quadrupole moment Q (Stone, IAEA, INDC(NDS)-0833, 2021). A site's number counts its element's sites in the structure's order.", "Spin–orbit coupling is left out, which can move the gradients at and beside Tl and In. In our tests it moved some heavy elements' by next to nothing, and Bi's in Bi₂Se₃ by over half.", "We haven't compared a gradient at Tl with measurement, so the known error doesn't cover it.", "The remaining notes are on the crystal's structure and ground state.", "In a chromate or an alkali metal's vanadate, the gap in r²SCAN can be too wide, as four were by 15 to 23% in our tests."], "caution": "Some of these results are doubtful; see the notes after them.", "structure": {"cell": {"a": 8.807, "b": 5.675, "c": 7.948, "beta": 95.35}, "sites": [["Tl", "2a", 0, 0, 0], ["In", "2c", 0, 0, 0.5], ["Cr", "4i", 0.3793, 0, 0.7101], ["O", "4i", 0.2417, 0, 0.5569], ["O", "4i", 0.3158, 0, 0.8917], ["O", "8j", 0.0148, 0.2586, 0.306]], "relaxed_in": "r²SCAN", "starting_structure": "a calculated one, made by putting other elements into a structure from the Materials Project or the Crystallography Open Database and relaxing it with the learned potential PET-OMat"}, "values": {"sites": {"Tl": {"Vzz_1e21_V_per_m2": -11.8, "asymmetry": 0.21}, "In": {"Vzz_1e21_V_per_m2": -1.12, "asymmetry": 0.9, "Vzz_axis": "at 64° to its shortest bond (to O)", "isotope": "115In", "quadrupole_coupling_size_MHz": 20.8, "highest_NQR_line_MHz": 3.23}, "Cr": {"Vzz_1e21_V_per_m2": 1.19, "asymmetry": 0.77, "isotope": "53Cr", "quadrupole_coupling_size_MHz": 4.31, "highest_NQR_line_MHz": 2.36}, "O1": {"Vzz_1e21_V_per_m2": 4.57, "asymmetry": 0.44, "isotope": "17O", "quadrupole_coupling_size_MHz": 2.83, "highest_NQR_line_MHz": 0.82}, "O2": {"Vzz_1e21_V_per_m2": 1.93, "asymmetry": 0.19, "isotope": "17O", "quadrupole_coupling_size_MHz": 1.2, "highest_NQR_line_MHz": 0.357}, "O3": {"Vzz_1e21_V_per_m2": 5.46, "asymmetry": 0.29, "isotope": "17O", "quadrupole_coupling_size_MHz": 3.38, "highest_NQR_line_MHz": 0.997}}}, "ground_state": {"method": "r²SCAN", "program": "dft", "energy_above_hull_meV_per_atom": 0, "magnetic_order": "none"}, "notes_on_the_results": {"notes": ["By Löwdin's projections, In's p orbital along the axis of Vzz holds 0.39 electrons, and the two across it 0.37 each on average. These counts move charge from anions to cations, so they compare only between sites with like neighbours, and to about 0.03 electron. In our tests an imbalance of under 0.2 electron followed the gradient poorly.", "Where the asymmetry is near 1, Vzz's sign and axis say little."]}, "run_times": {"this_property": ["r²SCAN single point with electric field gradients (12 atoms, 196 k-points): 11 s on 4 vCPUs (AMD EPYC).", "r²SCAN single point (12 atoms, 196 k-points): 26 s on 4 vCPUs (Intel Xeon).", "Together these used 2.5 vCPU-minutes."]}}